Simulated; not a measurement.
{"formula": "Cs5BiMo4O16", "space_group": "C2/c", "property": "point defect", "of": {"defect": "Nb on Mo's site", "site": ["Mo", "8f", 0.2094, 0.3122, 0.6386]}, "method": {"name": "r²SCAN supercell at one k-point, searched from several starting structures in PBEsol, relaxed in VASP, given its energies by single points in our DFT code, corrected for its size, and set against HSE06's band edges", "program": "VASP 6.6.1 for the supercells' structures, with our DFT code for their energies, our DFT code for the band edges and the permittivity, and pydefect 0.10.1 for the correction", "known_error": "Twenty-four acceptors' levels were 0.26 eV from measured ones on average, and mostly too deep, and localised holes were up to 0.8 eV too deep; formation energies were 0.5 eV off for Schottky and Frenkel pairs, nearly all in halides, and a like calculation of neutral oxygen vacancies was 0.8 eV off. All those tests but the oxygen vacancies' had VASP's energies for the supercells, and not our DFT code's. The cells weren't relaxed again in our DFT code, which would usually change the energies only slightly. A capture's relaxation and emission peak are more sensitive to that."}, "notes": ["Where Nb has a partly filled d or f shell, its levels are less sure, since r²SCAN misplaces such a shell.", "The remaining notes are on the crystal's structure and ground state.", "With spin–orbit coupling a gap in r²SCAN is usually too narrow, so it needn't be nearer the real one than the gap without."], "caution": "Some of these results are doubtful; see the notes after them.", "values": {"host_band_gap_eV": 4.87, "stable_charges": [2, 1, 0, -1], "further_charges_may_be_stable": true, "transition_levels": [{"charges": "+2/+1", "above_valence_band_eV": 0.81, "below_conduction_band_eV": 4.07}, {"charges": "+1/0", "above_valence_band_eV": null, "below_conduction_band_eV": null}, {"charges": "0/-1", "above_valence_band_eV": 1.47, "below_conduction_band_eV": 3.4, "kind": "hole localised at the defect"}], "formation_energy_with_fermi_level_at_valence_band_top_eV": {"+2": 0.25, "+1": null, "0": 2.1, "-1": 3.57}, "formation_energy_with_fermi_level_in_mid_gap_eV": 1.14, "growth_for_these_energies": {"favours_the_defect": "most", "chemical_potentials_from_elements_at_0_K_eV": {"Nb": -7.57, "Mo": -5.65}, "in_equilibrium_with": ["O₂ gas at 1000 K and 1 bar", "solid Cs₂MoO₄ from the Materials Project", "solid BiNbO₄ from the Materials Project", "solid Cs₂Nb₄O₁₁ from the Materials Project"]}, "unpaired_electrons": {"+2": 1, "+1": null, "0": 1, "-1": 0}, "capture_of_a_carrier": {"charge_before": 0, "captures": "electron", "zero_phonon_line_eV": 3.4, "relaxation_energy_eV": 0.99, "mean_phonon_energy_meV": 62, "huang_rhys_factor": null, "classical_barrier_to_nonradiative_capture_eV": 1.46, "emission_peak_if_radiative_eV": 2.4, "emission_width_at_300_K_eV": 0.64}}, "structure": {"cell": {"a": 8.393, "b": 25.449, "c": 10.475, "beta": 109.98}, "sites": [["Cs", "4e", 0, 0.0606, 0.25], ["Cs", "8f", 0.1106, 0.4405, 0.9434], ["Cs", "8f", 0.121, 0.1879, 0.948], ["Bi", "4e", 0, 0.3043, 0.25], ["Mo", "8f", 0.2094, 0.3122, 0.6386], ["Mo", "8f", 0.2247, 0.0725, 0.6468], ["O", "8f", 0.0027, 0.0753, 0.5799], ["O", "8f", 0.0268, 0.31, 0.4829], ["O", "8f", 0.1084, 0.1792, 0.4024], ["O", "8f", 0.1918, 0.363, 0.7453], ["O", "8f", 0.1893, 0.3658, 0.2648], ["O", "8f", 0.1996, 0.4388, 0.4862], ["O", "8f", 0.2119, 0.4809, 0.2419], ["O", "8f", 0.2284, 0.2511, 0.727]], "relaxed_in": "r²SCAN", "starting_structure": "a calculated one from the Materials Project"}, "ground_state": {"method": "r²SCAN", "program": "our DFT code", "energy_above_hull_meV_per_atom": 0, "magnetic_order": "none"}, "notes_on_the_results": {"notes": ["Charges from +3 to −1 were calculated, in a supercell of 104 atoms whose images lie 11.0 Å apart. There, at one mean-value k-point, away from Γ, VASP relaxed 18 defect structures with PBEsol, and then, with r²SCAN, the best at each charge that the defect held. A relaxation stops, often at its first step in the second functional, once it is predicted to gain under 4 meV more in the first or 8 meV in the second, and that gain is counted. One that runs out of steps may have up to 50 meV left. The size correction (after Kumagai and Oba) uses a static permittivity of 7.6 to 14.1 by axis. Of two sites it is on the one that is lowest at a charge of −1, by 0.41 eV in PBEsol. Its other charges were started only there, and on another site its levels may differ.", "Aligned by the mean electrostatic potential, HSE06's valence-band top lies 0.55 eV below r²SCAN's, and its conduction-band bottom 0.30 eV above r²SCAN's, whose gap is 4.03 eV with the supercell's settings. These values leave out spin–orbit coupling, which narrows the ground state's gap by 0.45 eV. Unless it is said below, a deep level stays put while those edges move, so its depth changes by that edge's shift.", "The formation energies and levels are from single points in our DFT code with r²SCAN, at the same k-point, on the structures that VASP relaxed: the perfect cell's and the defect's at charges of +3, +2, +1, 0 and −1, and also as the trapped hole distorts it. The elements' energies are our DFT code's too, as the chemical potentials are. The structures, the spins, the orbitals that decide which states count and the relaxation that follows a capture are VASP's. So are r²SCAN's own gap and band edges above, and the energy by which the perfect crystal traps a carrier, which therefore compares only roughly with the energies here.", "The level (+1/0) isn't settled, since if the localised hole comes out too deep, it comes out too near the valence band. At the level (0/−1) the hole is localised on a single O (one with 4 Cs and 1 Nb neighbours). Its energy is taken from the orbital that it empties, in the distorted cell with that orbital filled, since r²SCAN would spread it out, and moves with the valence-band top from r²SCAN to HSE06.", "At a charge of −1, it has 4 O at 1.81 to 1.96 Å, where Mo had 4 O at 1.74 to 1.82 Å. At a charge of +1, it has 5 O at 1.81 to 2.08 Å, where Mo had 4 O at 1.74 to 1.82 Å, and lies 0.9 Å off the site, and 2 O atoms have moved 1.2 to 1.3 Å off their sites, and two O have formed a bond of 1.51 Å. At a charge of +2, with one unpaired electron and 88% of the atoms' spin on two O, it has 5 O at 1.78 to 2.13 Å, where Mo had 4 O at 1.74 to 1.82 Å, and lies 1.0 Å off the site, and 2 O atoms have moved 1.3 to 1.4 Å off their sites, and two O have formed a bond of 1.35 Å. At a charge of 0 the defect has the localised hole. 71% of its orbital is on one O, with 21% on another O nearby. The first O's bond to Nb, of 1.83 Å, lengthens by 0.10 Å, and its 4 bonds to Cs, of 3.05 to 3.28 Å, lengthen by between 0.07 and 0.20 Å.", "At a charge of 0 the defect can capture an electron from the conduction-band bottom, which frees 3.40 eV. The atoms then move, by 5.1 amu^½ Å in mass-weighted distance, and give 0.99 eV to phonons, so the emission peaks at 2.40 eV. Of that relaxation, 0.33 eV is the correction for the cell's size, mostly for the ions' polarisation beyond it. The motion and its forces are only those within the cell. By the forces that set off that motion, the phonons' mean energy is 62 meV, and so the Huang–Rhys factor is 16. That makes the band 0.58 eV wide at half its height in the cold, and 0.64 eV at 300 K. The two states' parabolas cross 1.5 eV up, which is the classical barrier to capture without light. Any error in HSE06's gap passes into these energies. Stiff modes rule the phonons' mean energy, and far softer ones the atoms' motion, so that Huang–Rhys factor can't be trusted. This isn't the light of a transition within Nb's own d or f shells, which wasn't calculated. The electron is taken from its band's edge, though by this method it first traps itself in this crystal, by 0.87 eV, which would lower the zero-phonon line by as much. In our tests in GaN, this method's emission peaks were 0.15 to 0.9 eV too low.", "A state at a charge of +3 isn't counted, since this method can't put a further, loosely held hole on the same footing as the trapped first one.", "By this method a hole also traps itself in the perfect crystal, by 0.84 eV, so no more than the rest of its depth binds it to the defect.", "O₂ is taken as no richer than at 1000 K and 1 bar, and all else is at 0 K. With the Fermi level less than 1.30 eV below the conduction-band bottom its energy is below zero, so it would form until it had pushed the Fermi level back.", "By this method, the last hole at a charge of +2 is bound hardly more deeply, if at all, than one that traps itself in the perfect crystal, which gains 0.84 eV with its self-interaction avoided. So it may belong or pass to the host, and that charge may not be stable. The charges +1 and 0 are stable by 0.22 eV at most, which is within this method's error, so they may not all be stable. This Nb has no valence electron left to give once the defect's charge is −1, so at +1 the further holes are on the host's atoms. Only the nearest neighbours are listed, so longer bonds may be left out. In such a compound of Bi and Mo, HSE06's gap may be too wide as well as too narrow, and the levels' depths err with it. The edges' error also passes into the formation energies of charged states, and of those with a shallow or localised carrier.", "With two or more holes, this defect may have a lower structure than the search found, since two O atoms can then bond, and not every pair was tried. So the values that this is likeliest to change aren't given, and the others are for the structures that were found.", "The remaining notes are on the crystal's structure and ground state.", "The ground state's band edges weren't searched for again with spin–orbit coupling, so its gap with that may be too wide.", "Without spin–orbit coupling, a wide gap in r²SCAN of an oxide of Bi is typically within about 10% of the measured edge of absorption."]}, "run_times": {"this_property": ["Our DFT code, r²SCAN single point (52 atoms, 10 k-points): 12 s on 16 vCPUs (AMD EPYC).", "Our DFT code, HSE06 single point with band energies (52 atoms, 6 k-points, bands at 1 k-point): 6.3 min on 32 vCPUs (Intel Xeon).", "Our DFT code, r²SCAN single point with band energies (52 atoms, 20 k-points, bands at 4 k-points): 53 s on 16 vCPUs (Intel Xeon).", "Our DFT code, r²SCAN DFPT Γ-point phonons, permittivity and Born charges with their ground state (52 atoms, 10 k-points, further k-points of its own for the field's response): 4.5 min on 16 vCPUs (AMD EPYC).", "pydefect, finite-size charge corrections, 27 runs: 2 to 5 s each on 4 vCPUs (AMD EPYC), summing to 76 s.", "Our DFT code, r²SCAN single point, 7 runs (104 atoms, 1 k-point): from 66 s (charged cell) to 4.8 min (spin-polarised) on 4 vCPUs (Intel Xeon), summing to 21 min.", "Our DFT code, r²SCAN single point with band energies (52 atoms, 20 k-points, bands at 12 k-points): 3.3 min on 4 vCPUs (Intel Xeon).", "Its runs, timed or not, include those on the perfect crystal, and any on an element, but not those behind its hull of competing phases."]}}